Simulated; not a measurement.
{"formula": "Cs2GeSe2S", "space_group": "C2/m", "property": "relaxed structure and formation energy", "method": {"name": "r²SCAN+rVV10", "program": "dft"}, "notes": ["A learned potential took the relaxation's first steps, and DFT finished it. No distortion of lower symmetry was looked for, except any that an order of spins or orbitals brings, so the crystal may be unstable against one.", "The hull is built from a list of measured and predicted phases of these elements, in the same method. Most of those were relaxed by a learned potential and then loosely by DFT, which in a few left the potential's cell as it was.", "A label such as Cs1 counts that element's sites, in the structure's order.", "The formation energy is relative to bcc Cs, diamond Ge, trigonal Se and orthorhombic S₈.", "The gap in r²SCAN+rVV10 is typically 20 to 30% too narrow, by our tests."], "values": {"formation_energy_eV_per_atom": -1.102, "energy_above_hull_meV_per_atom": 1, "cohesive_energy_eV_per_atom": 3.45, "band_gap_eV": 2.4, "gap_is_direct": false, "least_direct_gap_eV": 2.47, "density_g_per_cm3": 4.06, "volume_Å3_per_atom": 36.01, "magnetic_order": "none", "dimensions_of_bonding": 3, "is_polar": false, "nearest_neighbours_Å": {"Ge–Se": 2.29, "Ge–S": 2.31, "Cs–Se": 3.5}, "neighbours": {"Cs1": "5 Se at 3.50 to 3.68 Å and 2 S at 3.65 Å", "Cs2": "5 Se (2 at 3.62, 2 at 3.70 and 1 at 3.71 Å) and 2 S at 3.94 Å [2 more S at 4.60 Å]", "Ge": "2 Se at 2.29 and 2.30 Å and 2 S at 2.31 Å [GeSe₂S₂ tetrahedron, angles 94 to 117°]", "Se1": "1 Ge at 2.30 Å and 5 Cs at 3.50 to 3.70 Å", "Se2": "1 Ge at 2.29 Å and 5 Cs at 3.62 to 3.71 Å", "S": "2 Ge at 2.31 Å (86° apart) and 4 Cs (2 at 3.65 and 2 at 3.94 Å)"}, "shortest_distances_of_other_pairs_Å": {"Ge–Ge": 3.16}, "lowest_mixture_of_other_formulas": [{"formula": "Cs2GeSe3", "space_group": "C2/m", "share_of_atoms": 0.5, "formation_energy_eV_per_atom": -1.071, "structure_is_from": "the Materials Project"}, {"formula": "Cs2GeSeS2", "space_group": "C2/m", "share_of_atoms": 0.5, "formation_energy_eV_per_atom": -1.135, "structure_is_from": "OQMD"}], "energy_above_that_mixture_meV_per_atom": 1}, "structure": {"cell": {"a": 14.146, "b": 7.319, "c": 10.244, "beta": 125.42}, "sites": [["Cs", "4i", 0.0806, 0, 0.3503], ["Cs", "4i", 0.291, 0, 0.1779], ["Ge", "4i", 0.388, 0, 0.8215], ["Se", "4i", 0.2066, 0, 0.7696], ["Se", "4i", 0.3964, 0, 0.6044], ["S", "4g", 0, 0.2703, 0]], "relaxed_in": "r²SCAN+rVV10", "before_relaxation": {"source": "a calculated one from the Open Quantum Materials Database", "space_group": "C2/m", "cell": {"a": 14.685, "b": 7.482, "c": 10.582, "beta": 126.02}, "sites": [["Cs", "4i", 0.0831, 0, 0.3604], ["Cs", "4i", 0.302, 0, 0.1811], ["Ge", "4i", 0.3883, 0, 0.8258], ["Se", "4i", 0.211, 0, 0.7765], ["Se", "4i", 0.3926, 0, 0.6094], ["S", "4g", 0, 0.2736, 0]]}}, "notes_on_the_results": {"notes": ["Through its 2 Se and 2 S, Ge shares an edge with 1 Ge. That count leaves out Cs.", "No other structure of this formula was found to lie lower.", "No moments survive from a start with parallel spins.", "The band gap is indirect, from Γ to the zone-boundary point k = (1, 0, −0.5). The least direct gap lies at the zone-boundary point k = (1, 0, −0.5). Here k is in the reciprocal axes of the conventional cell."], "on_the_method": {"known_error": "On compounds with a large volume per atom in our tests, it missed measured formation enthalpies by 0.06 eV per atom and volumes by 1.7% on average. Its competing phases and elements may have used any of our builds. Put on one zero, their energies agreed within 0.13 meV per atom in nine of ten, but about one magnetic run in fifty ended in another state."}}, "run_times": {"relaxation_and_ground_state": ["The learned potential PET-MAD, first guess at the structure, which DFT may not use (12 atoms): 12 s on 4 vCPUs (AMD EPYC).", "r²SCAN+rVV10 single point (12 atoms, 24 k-points, spin-polarised): 42 s on 4 vCPUs (Intel Xeon).", "r²SCAN+rVV10 relaxation, 2 runs (12 atoms): 9 s (100 k-points, 2 steps) and 12 s (24 k-points, 7 steps) on 16 vCPUs (AMD EPYC).", "r²SCAN+rVV10 single point with band energies, 2 runs (12 atoms, 30 k-points): 5 s (bands at 22 k-points) and 11 s (bands at 66 k-points) on 16 vCPUs (AMD EPYC).", "Together these used 13 vCPU-minutes."]}}